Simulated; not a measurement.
{"film": "amorphous In–Zn oxide (In:Zn = 1:2)", "defect": "an added water molecule", "series": "Water molecules in amorphous In–Zn oxide (In:Zn = 1:2), from site to site", "method": "Plane-wave PAW DFT in our DFT code, at the one k-point (¼, ¼, ¼) and at the film's own fixed lattice. r²SCAN found the structures, with the middle of a smooth cutoff at 330 eV in the searches and then at 540 eV. HSE06, DD-PBE0 and HISS are single points at those structures, at 510 eV. DD-PBE0 has 1/ε∞ = 0.249 of exact exchange, by the film's calculated ε∞, and HISS is a double range-separated hybrid. An even number of electrons was relaxed without spin, and then tested for a lower magnetic state in r²SCAN, but not in the hybrids. \"HSE06, relaxed\" is no single point, but has each structure converged again in HSE06. At each charge DFT relaxed starting structures about the site. Where a first round of those gave a form of the wanted sort, with an even number of electrons, a learned potential proposed more. The lowest form of that sort was taken, which needn't be the lowest in the cell. Where hops were searched, it then settled, step by step, into any lower minimum that it reaches with its charge kept, either over less than 0.2 eV or, if that minimum is no hop away, by a way no higher than its lowest hop. The film wasn't annealed about it. Only the neutral molecule was searched, whole or split into two hydroxyls. For those, each H in turn was also tried on every O within 6 Å of the chosen one, so they needn't be neighbours. The first starts lay within about 3.5 Å of the chosen O, and were followed wherever they relaxed to. No dispersion correction was added, which would lower a molecule's energy in the film. Its turning and rattling are treated as harmonic vibrations, which is crude in a wide void. A formation energy counts from the free molecule at rest. The edges are from a 2×2×2 mesh through Γ. Electrons that spread over more than a quarter of the atoms are the band's, and give no value. Atoms' charges and spins, lengths and harmonic wavenumbers are r²SCAN's, the last with all but the defect's own atoms held. A free energy adds the ideal gases, those atoms' modes and an O₂'s spin states, less the chosen O's three modes for each O of the film that those atoms include or replace, and no other change in the film's vibrations or edges. To see whether the glass itself had relaxed, each of r²SCAN's forms was undone and relaxed, which can miss a gain. A form one hop away wasn't, and may include one. It's the end of a hop that was recorded, and others may end lower. In, Ga and Zn count as bonded to O, F or N within 2.65, 2.35 and 2.5 Å, and to Cl within 0.35 more. Two anions are bonded within 2.1 Å, or 2.3 with Cl. A metal's count of O leaves out an added O₂. Its bond to O is broken or made if it passes that length by 0.15 Å on both sides. Coordinates are in Å from the middle of the defect's anions, or from the O that has most of a lone hole, as are a form's distances to the chosen site and to other forms. The film's change leaves out any atom that is added or taken out, with its bonds.", "film's_making": "The film is modelled by 7 cubic, periodic and stoichiometric cells of 156 atoms, with no surface and no hydrogen of their own. A learned potential cooled each from a melt, at 10 K/ps from 1,900 to 700 K, at no pressure. 1 more of this film's cells was dropped for beginning to crystallise. r²SCAN relaxed the cells to zero pressure, though a cube keeps a shear stress of about 1 GPa, and aged them: it put a vacancy (neutral, and +2) or a proton at each O, or a hydride beside each metal atom, relaxed, undid that and relaxed again, and kept any form that was over 0.04 eV lower with no O–O or metal–metal bond. A wider search can still find lower ones. A sputtered or ALD film isn't made so, and its structure may differ.", "known_errors": "At 30 sites of ten such defects in three compositions, r²SCAN's search was repeated with up to twice the starts and other random shakes. Of their 55 forms, 51 kept their energy within 0.05 eV. The other four differed by 0.3 to 0.5 eV (20 to 35% of r²SCAN's mean gap), two each way, so a search can miss a lower form. In cells four times as large, relaxed again in r²SCAN at the lower cutoff and with no new search, 55 formation energies moved by 0.13 eV, and 39 levels by 0.12 (root mean squares; both about 9% of that gap). Those of charged added O, of two holes and of two trapped electrons moved by up to 0.5. At the same structures, 16 r²SCAN levels differed in VASP by 0.04 eV, and 47 formation energies by 0.08 (root mean squares; 3 and 6% of that gap).", "lab_check": "No energy or level of this defect in an amorphous film was compared with a measurement, so those and their trends with composition are unchecked. In crystals, the enthalpies of making Zn(OH)₂, GaOOH and In(OH)₃ from their metals' oxides and water vapour were compared with measured ones, at 298 K and with r²SCAN's harmonic modes. HSE06's were 20% off (0.14 eV for each H₂O; a root mean square), within our bar of 0.2 eV, DD-PBE0's 19%, HISS's 18% and r²SCAN's 6%. HSE06's changes between metals were off by 97% of the measured changes (0.2 eV), which misses our bar of 50%, mostly as it binds GaOOH's water too weakly. The other hybrids' were about as far off, and r²SCAN's by 25%.", "cell": {"atoms": "In24 Zn48 O84", "side_Å": 12.44, "film's_density_g/cm³": 6.17}, "site": "cell 3, site 130, an O that was chosen beside its cell's widest void", "cell's_gap_eV": {"r²SCAN": 0.9, "HSE06": 1.99, "DD-PBE0": 2.67, "HISS": 2.89, "HSE06, relaxed": 2.07}, "charges": [{"charge": "0", "starting_structures": "171", "it_is": "two hydroxyls", "its_anions": [{"atom": "O", "its_metals_(and_how_many_O_each_has)": "Zn at 1.96 Å (4 O), Zn at 1.99 Å (5 O), In at 2.21 Å (6 O)", "Bader_charge_e": -1.3}, {"atom": "O", "its_metals_(and_how_many_O_each_has)": "Zn at 1.95 Å (4 O), Zn at 2.11 Å (5 O)", "Bader_charge_e": -1.28}], "hydrogen": [{"nearest_O_Å": 0.999, "next_O_Å": 1.6, "between_those_O_Å": 2.56, "nearest_O's_metals": "Zn at 1.96 Å (4 O), Zn at 1.99 Å (5 O), In at 2.21 Å (6 O)", "other_H_Å": 2.443, "Bader_charge_e": 0.64}, {"nearest_O_Å": 0.97, "next_O_Å": 1.94, "between_those_O_Å": 2.87, "nearest_O's_metals": "Zn at 1.95 Å (4 O), Zn at 2.11 Å (5 O)", "other_H_Å": 2.443, "Bader_charge_e": 0.58}], "from_the_chosen_site_Å": 3.09, "film's_change": {"furthest_move": "O by 0.40 Å", "bonds_broken": "1 Zn–O"}, "atoms_within_3.5_Å_xyz": "H -0.17 0.08 0.32; O -0.68 -0.47 0.98; O 0.68 0.47 -0.98; Zn -1.05 0.17 -1.84; H 1.06 1.22 -1.46; Zn 2.11 -0.85 -0.16; O 0.81 -2.32 -0.83; O -2.23 1.24 -0.63; Zn 0.42 -0.25 2.60; O 2.13 0.17 1.61; In -1.14 -2.43 0.09; Zn -2.44 0.42 1.24; O -1.59 -1.73 -1.89; O 0.30 2.94 1.01", "its_own_atoms'_wavenumbers_cm⁻¹": [3601, 3022, 1210, 1074, 952, 576, 471, 459, 436, 382, 276, 211], "formation_energy_eV": {"r²SCAN": -0.96, "HSE06": -0.66, "DD-PBE0": -0.68, "HISS": -0.91, "HSE06, relaxed": -0.66}, "to_add_for_a_free_energy_eV": {"against": "0.01 bar of H₂O", "100 °C": 0.87}, "lowest_form_of_the_other_sort": {"it_is": "a whole molecule", "its_anions": [{"atom": "O", "its_metals_(and_how_many_O_each_has)": "Zn at 2.03 Å (4 O), Zn at 2.41 Å (5 O)", "Bader_charge_e": -1.27}], "hydrogen": [{"nearest_O_Å": 1.019, "next_O_Å": 1.53, "between_those_O_Å": 2.55, "nearest_O's_metals": "Zn at 2.03 Å (4 O), Zn at 2.41 Å (5 O)", "other_H_Å": 1.618, "Bader_charge_e": 0.63}, {"nearest_O_Å": 0.987, "next_O_Å": 1.81, "between_those_O_Å": 2.77, "nearest_O's_metals": "Zn at 2.03 Å (4 O), Zn at 2.41 Å (5 O)", "other_H_Å": 1.618, "Bader_charge_e": 0.62}], "from_the_chosen_site_Å": 2.89, "film's_change": {"furthest_move": "O by 0.31 Å"}, "atoms_within_3.5_Å_xyz": "O 0.00 0.00 0.00; H -0.26 0.60 0.74; H 0.40 0.58 -0.74; Zn -1.76 -0.72 -0.71; Zn 1.45 -1.72 0.87; O 0.95 1.43 -1.89; O -1.45 -1.37 1.83; O -0.36 1.98 1.90; O 2.73 -0.77 -0.34; O -2.94 0.46 0.31; O 1.44 -0.66 2.56; O -1.61 0.03 -2.55; Zn 2.71 1.03 -1.05; O 0.19 -3.08 0.06; In 1.75 1.48 2.32; Zn -0.21 2.89 -1.49; Zn 0.14 0.53 -3.40", "its_own_atoms'_wavenumbers_cm⁻¹": [3297, 2654, 1615, 1119, 984, 730, 381, 294, 224], "formation_energy_eV": {"r²SCAN": -0.83, "HSE06": -0.53, "DD-PBE0": -0.55, "HISS": -0.73, "HSE06, relaxed": -0.53}, "to_add_for_a_free_energy_eV": {"against": "0.01 bar of H₂O", "100 °C": 0.86}}}], "two_hydroxyls_over_the_whole_molecule_eV": {"r²SCAN": -0.13, "HSE06": -0.13, "DD-PBE0": -0.13, "HISS": -0.18, "HSE06, relaxed": -0.13}, "note_on_the_runs": "A run of rough relaxations has up to four, with the time of all and the steps of the longest.", "run_times": ["rough r²SCAN relaxations of a search, in our DFT code, 46 runs (156 to 159 atoms): 105 to 1,433 s each on 4 vCPUs (AMD EPYC, Intel Xeon).", "relaxations with a learned potential, and not DFT (159 atoms): 7 s on one shared H100.", "r²SCAN relaxation and single point, in our DFT code, 3 runs (156 to 159 atoms): 125 to 424 s each on 8 vCPUs (AMD EPYC, Intel Xeon).", "single points in HSE06, DD-PBE0, HISS, with the search for lower states, in our DFT code, 2 runs (159 atoms): 37 to 44 s each on one H100.", "HSE06 relaxation and single point, in our DFT code, 2 runs (159 atoms): 23 to 24 s each on one H100.", "r²SCAN force constants by finite differences, in our DFT code, 3 runs (156 to 159 atoms): 210 to 746 s each on 8 vCPUs (AMD EPYC).", "the molecule H₂O in each method, with its modes, in our DFT code (3 atoms): 346 s on 8 vCPUs (Intel Xeon).", "rough r²SCAN relaxations of a search, in our DFT code (156 atoms): 36 s on 8 vCPUs (AMD EPYC).", "single points in HSE06, DD-PBE0, HISS, with the search for lower states, in our DFT code (156 atoms): 35 s on one H200.", "HSE06 relaxation and single point, in our DFT code (156 atoms): 18 s on one H200.", "single points in r²SCAN, HSE06, DD-PBE0, HISS, with the search for lower states, in our DFT code (156 atoms): 93 s on one H200.", "single points in HSE06, with the search for lower states, in our DFT code (156 atoms): 37 s on one H200."]}